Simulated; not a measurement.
{"series": "Sn on As's site in InAs, at each charge, as a scatterer of heat", "what_changes": "the charge", "about": "These values are gathered from the members' own records, and the series may have further members that aren't given here. A pair of members is compared in the methods that have both. The methods disagree on it if two put it in opposite orders, each by more than any stated margin, and it's otherwise too close to tell if one is within that margin. Signs are counted likewise. A percentage is null where the mean size is within the margin. Agreement between methods doesn't show that they're right.", "quantities": [{"quantity": "the thermal resistivity that 1e20 defects per cm³ add at 300 K, in m K/kW", "methods_and_checks": ["Each value is from VASP's force constants in that method, our T-matrix for one defect, and phono3py's Boltzmann equation, with our own sum over the three lowest branches. HSE06 and PBEsol take part of their force constants from r²SCAN, so the three aren't independent. Scattering by free carriers is left out, and for dopants that give them the measured added resistivity is typically four times r²SCAN's. For other impurities r²SCAN's is typically off by a factor of 1.6, either way. Both missed our pass mark of 1.5. Defects nearly always lower the conductivity, so the tally of signs says little here."], "members": [{"member": "a charge of +1", "note": "It's rough in every method, for a reason that its own record gives.", "r²SCAN": 37.0, "HSE06": 37.1, "PBEsol": 37.5}, {"member": "a charge of −1", "r²SCAN": 15.7, "HSE06": 13.7, "PBEsol": 19.3}], "agreement": {"all methods": {"on_each_member's_sign": {"agree": 2, "disagree": 0}, "on_each_pair's_order": {"agree": 1, "disagree": 0}}, "HSE06 against r²SCAN": {"on_each_member's_sign": {"agree": 2, "disagree": 0}, "on_each_pair's_order": {"agree": 1, "disagree": 0}, "mean_difference": -0.95, "mean_absolute_difference_as_percent_of_the_mean_size": 4.0, "mean_absolute_difference_in_changes_between_members_as_percent_of_their_mean_size": 9.9}, "PBEsol against r²SCAN": {"on_each_member's_sign": {"agree": 2, "disagree": 0}, "on_each_pair's_order": {"agree": 1, "disagree": 0}, "mean_difference": 2.05, "mean_absolute_difference_as_percent_of_the_mean_size": 7.8, "mean_absolute_difference_in_changes_between_members_as_percent_of_their_mean_size": 14.6}}}, {"quantity": "the fall in the conductivity, as a mean over directions, at 300 K with 1e20 defects per cm³, in per cent", "methods_and_checks": ["Each value is from VASP's force constants in that method, our T-matrix for one defect, and phono3py's Boltzmann equation, with our own sum over the three lowest branches. HSE06 and PBEsol take part of their force constants from r²SCAN, so the three aren't independent. Scattering by free carriers is left out, and for dopants that give them the measured added resistivity is typically four times r²SCAN's. For other impurities r²SCAN's is typically off by a factor of 1.6, either way. Both missed our pass mark of 1.5. Defects nearly always lower the conductivity, so the tally of signs says little here."], "members": [{"member": "a charge of +1", "note": "It's rough in every method, for a reason that its own record gives.", "r²SCAN": 48.4, "HSE06": 51.3, "PBEsol": 44.7}, {"member": "a charge of −1", "r²SCAN": 28.4, "HSE06": 28.0, "PBEsol": 29.3}], "agreement": {"margin": 1.0, "all methods": {"on_each_member's_sign": {"agree": 2, "disagree": 0}, "on_each_pair's_order": {"agree": 1, "disagree": 0}}, "HSE06 against r²SCAN": {"on_each_member's_sign": {"agree": 2, "disagree": 0}, "on_each_pair's_order": {"agree": 1, "disagree": 0}, "mean_difference": 1.25, "mean_absolute_difference_as_percent_of_the_mean_size": 4.3, "mean_absolute_difference_in_changes_between_members_as_percent_of_their_mean_size": 16.5}, "PBEsol against r²SCAN": {"on_each_member's_sign": {"agree": 2, "disagree": 0}, "on_each_pair's_order": {"agree": 1, "disagree": 0}, "mean_difference": -1.4, "mean_absolute_difference_as_percent_of_the_mean_size": 6.0, "mean_absolute_difference_in_changes_between_members_as_percent_of_their_mean_size": 23.0}}}, {"quantity": "the guest's mean stiffness against being moved alone, as a change in per cent from that of the atom that it replaces", "methods_and_checks": ["Each value is from VASP's force constants in that method, our T-matrix for one defect, and phono3py's Boltzmann equation, with our own sum over the three lowest branches. HSE06 and PBEsol take part of their force constants from r²SCAN, so the three aren't independent. Scattering by free carriers is left out, and for dopants that give them the measured added resistivity is typically four times r²SCAN's. For other impurities r²SCAN's is typically off by a factor of 1.6, either way. Both missed our pass mark of 1.5."], "members": [{"member": "a charge of +1", "note": "It's rough in every method, for a reason that its own record gives.", "r²SCAN": -24.0, "HSE06": -32.0, "PBEsol": -17.0}, {"member": "a charge of −1", "r²SCAN": 9.0, "HSE06": 7.0, "PBEsol": 7.0}], "agreement": {"margin": 2.0, "all methods": {"on_each_member's_sign": {"agree": 2, "disagree": 0}, "on_each_pair's_order": {"agree": 1, "disagree": 0}}, "HSE06 against r²SCAN": {"on_each_member's_sign": {"agree": 2, "disagree": 0}, "on_each_pair's_order": {"agree": 1, "disagree": 0}, "mean_difference": -5.0, "mean_absolute_difference_as_percent_of_the_mean_size": 30.3, "mean_absolute_difference_in_changes_between_members_as_percent_of_their_mean_size": 18.2}, "PBEsol against r²SCAN": {"on_each_member's_sign": {"agree": 2, "disagree": 0}, "on_each_pair's_order": {"agree": 1, "disagree": 0}, "mean_difference": 2.5, "mean_absolute_difference_as_percent_of_the_mean_size": 27.3, "mean_absolute_difference_in_changes_between_members_as_percent_of_their_mean_size": 27.3}}}]}